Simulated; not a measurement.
{"formula": "Hf2TiNi2Rh2As4", "space_group": "Pm", "property": "lattice thermal conductivity", "of": {"temperature_K": 600}, "method": {"name": "the phonons' Boltzmann equation with three-phonon, four-phonon and isotope scattering but none by electrons, and wave-like tunnelling between branches, on forces from r²SCAN", "program": "The DFT code, phono3py 4.13 and FourPhonon 1.3, with our own scripts for the force constants", "known_error": "In our test on six metals, against the lattice's part in published calculations that have the electrons' scattering, three came within 15% and three were about 2 to 4 times too high, and four carbides and nitrides that we checked for their high values were 4 to 9 times too high."}, "notes": ["Hf and Ti are ordered here on sites with like surroundings, over which a real sample may mix them at random. The conductivity is the ordered model's. Scattering by disorder is left out, so the disordered alloy's may be several times lower, above all where it mixes unlike masses.", "The conductivity is a mean over directions, for the perfect lattice as it is at 0 K, whether or not that survives to this temperature.", "The force constants were fitted to the forces in 142 randomly displaced supercells, without the long-range forces of Born charges, which need a gap.", "In r²SCAN the crystal has no gap, or one of under 0.1 eV. Heat that electrons carry, which is most of a good metal's, is left out, and so is their scattering of phonons. In our test, InAs, InSb and black phosphorus, whose calculated gaps are under 0.1 eV, came within 13% of their measured conductivities. Cu, TiC and θ-TaN came within 15% of the lattice's part in published calculations that have that scattering, but W was 4 times as high. Al was about 2 to 3.5 times as high as published even without it. TiN, HfN, TaC and NbC, which were checked for their high values, were 4 to 9 times as high as published lattice parts.", "The strongest bonds set the cubic forces' share, which says little of a loosely held atom.", "The carriers' medians are weighted by the heat that each mode carries, and that of the free path needn't be the product of the other two. These medians follow whichever modes still carry the heat, so more scattering can raise them.", "Branches are counted from the lowest at each wavevector.", "The phonons' mesh has 819 wavevectors, and a listed mode's share of the heat is that of all its equivalent wavevectors together. The modes nearest Γ also stand for the longer waves that the mesh misses, so their shares, and those of the lowest frequencies, depend on the mesh.", "Tunnelling between branches is in the conductivity, and is left out of the shares of the heat and of the medians.", "An element's sites are numbered in the order in which the structure lists them.", "The heat capacity and the diffusivity too are the vibrations' alone.", "The supercells' electrons are smeared by 0.2 eV, which weakens any anomaly that comes from the Fermi surface.", "Wavevectors q are in the reciprocal axes of the conventional cell.", "The values leave out spin–orbit coupling."], "caution": "Some of these results are doubtful; see the notes after them.", "structure": {"cell": {"a": 6.339, "b": 3.802, "c": 7.333, "beta": 89.87}, "sites": [["Hf", "1a", 0, 0, 0], ["Hf", "1b", 0.074, 0.5, 0.6284], ["Ti", "1a", 0.5188, 0, 0.1371], ["Ni", "1a", 0.916, 0, 0.3691], ["Ni", "1b", 0.1727, 0.5, 0.2585], ["Rh", "1a", 0.3758, 0, 0.7476], ["Rh", "1b", 0.7077, 0.5, 0.8884], ["As", "1a", 0.2982, 0, 0.4213], ["As", "1a", 0.7598, 0, 0.6678], ["As", "1b", 0.3091, 0.5, 0.9569], ["As", "1b", 0.7829, 0.5, 0.2264]], "relaxed_in": "r²SCAN", "starting_structure": "a calculated one from the Open Quantum Materials Database"}, "values": {"conductivity_W_per_m_K": 2.0, "conductivity_by_axis_W_per_m_K": {"a": 1.7, "b": 2.2, "c": 2.1}, "principal_conductivities_W_per_m_K": [1.6, 2.1, 2.2], "isotopically_pure_conductivity_W_per_m_K": 2.0, "conductivity_in_100_nm_grains_W_per_m_K": 1.5, "conductivity_by_axis_within_one_100_nm_grain_W_per_m_K": {"a": 1.2, "b": 1.8, "c": 1.6}, "frequency_below_which_heat_is_carried_in_100_nm_grains_cm-1": {"50%": 54, "90%": 97}, "percent_of_heat_by_the_lowest_three_branches_in_100_nm_grains": 83, "lattice_thermal_diffusivity_mm2_per_s": 0.79, "isochoric_heat_capacity_MJ_per_m3_K": 2.54, "heat_carriers": {"median_free_path_nm": 25, "median_speed_km_per_s": 2.4, "median_lifetime_ps": 8.3, "percent_of_heat_capacity_that_carries_half_the_heat": 0.52}, "frequency_below_which_heat_is_carried_cm-1": {"50%": 47, "90%": 87}, "percent_of_heat_by_frequency_cm-1": {"0 to 20": 7, "20 to 40": 32, "40 to 60": 28, "60 to 80": 18, "80 to 100": 7, "100 to 120": 2, "over 120": 4}, "percent_of_heat_by_branch": {"1": 29, "2": 25, "3": 33, "4": 3, "5": 2, "6": 1, "7 to 33": 7}, "modes_that_carry_the_most_heat": [{"branch": 3, "at": "q = (0, 1/13, 0)", "equivalent_wavevectors": 2, "frequency_cm-1": 32, "speed_km_per_s": 4.7, "lifetime_ps": 26, "percent_of_heat": 3.6}, {"branch": 3, "at": "q = (0, 0, 1/7)", "equivalent_wavevectors": 2, "frequency_cm-1": 33, "speed_km_per_s": 5.0, "lifetime_ps": 23, "percent_of_heat": 3.4}, {"branch": 3, "at": "q = (1/9, 0, 0)", "equivalent_wavevectors": 2, "frequency_cm-1": 29, "speed_km_per_s": 4.9, "lifetime_ps": 25, "percent_of_heat": 3.1}, {"branch": 3, "at": "q = (0, 1/13, 1/7)", "equivalent_wavevectors": 4, "frequency_cm-1": 47, "speed_km_per_s": 4.7, "lifetime_ps": 11, "percent_of_heat": 2.6}, {"branch": 3, "at": "q = (1/9, 1/13, 0)", "equivalent_wavevectors": 4, "frequency_cm-1": 44, "speed_km_per_s": 4.6, "lifetime_ps": 10, "percent_of_heat": 2.1}, {"branch": 3, "at": "q = (1/9, 1/13, −1/7)", "equivalent_wavevectors": 4, "frequency_cm-1": 55, "speed_km_per_s": 4.5, "lifetime_ps": 9.6, "percent_of_heat": 1.7}, {"branch": 1, "at": "q = (1/9, 0, 0)", "equivalent_wavevectors": 2, "frequency_cm-1": 15, "speed_km_per_s": 2.6, "lifetime_ps": 50, "percent_of_heat": 1.7}, {"branch": 2, "at": "q = (1/9, 1/13, 0)", "equivalent_wavevectors": 4, "frequency_cm-1": 24, "speed_km_per_s": 2.6, "lifetime_ps": 24, "percent_of_heat": 1.7}], "heat_capacity_weighted_anharmonic_linewidth_percent_of_frequency": 3.3, "cubic_forces_at_classical_thermal_displacements_percent_of_harmonic": 26, "four_phonon_percent_of_heat_carrying_phonons_scattering": 7, "tunnelling_percent_of_conductivity": 10}, "ground_state": {"method": "r²SCAN", "program": "dft", "energy_above_hull_meV_per_atom": 48, "magnetic_order": "none"}, "notes_on_the_results": {"notes": ["Its phonons live so long that scattering by electrons, which is left out, may well dominate. So the conductivity may be several times too high, and fall too fast with temperature.", "The direction of the lowest principal value lies 20° from a.", "The conductivity would be 7% higher without four-phonon scattering, and unchanged in the relaxation-time approximation.", "Our own correction for the longest sound waves, which phono3py's mesh samples poorly, gives 14% of the conductivity.", "The grains' walls are taken to scatter every phonon. The conductivity in grains includes 0.20 W/(m K) of tunnelling, which was calculated again with the walls' scattering added to the modes' widths. The values by axis within one grain include tunnelling.", "Tunnelling isn't calculated again for the mean values without four-phonon scattering and with one isotope of each element, but is held at 0.20 W/(m K).", "By the fitted force constants, the lowest optical mode at Γ is 90 cm⁻¹, moving the atoms mostly along c, with 39% of its kinetic energy on As (13% on As4 and 11% on As2), 35% on Hf (19% on Hf1 and 17% on Hf2) and 18% on Rh (11% on Rh2); and the lowest mode of the waves that double the cell, at q = (0, 0, 1/2), is 50 cm⁻¹, moving the atoms mostly along a, with 47% of its kinetic energy on Hf (30% on Hf1 and 17% on Hf2), 24% on As (12% on As3) and 23% on Rh (13% on Rh2). A mode can be low because its atoms are heavy, so these shares needn't show which atom is held most loosely.", "A separate calculation of its harmonic spectrum, by frozen waves, found no imaginary mode at its own wavevectors."]}, "run_times": {"this_property": ["Drawing of randomly displaced supercells: 2 s on 4 vCPUs (Intel Xeon).", "r²SCAN single point, 146 runs: from 15 s (33 atoms, 36 k-points) to 4.3 min (55 atoms, 4×4×4 k-mesh) on 16 vCPUs, summing to 2.6 h.", "phono3py and FourPhonon, phonon Boltzmann transport with three-phonon scattering and randomly sampled four-phonon processes, after a fit of force constants to given forces (11 atoms, 819 three-phonon q-points): 7.5 min on 16 vCPUs (AMD EPYC).", "Together these used 43 vCPU-hours."]}}